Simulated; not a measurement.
{"formula": "CsCr5Te8", "space_group": "C2/m", "property": "magnetic ground state among collinear orders", "method": {"name": "r²SCAN+rVV10", "program": "dft", "known_error": "On metals of V to Ni other than oxides and halides in our tests, it told rightly whether a magnet has a net moment or is an antiferromagnet in 82 of 96, made strong magnets' net moments 14% too large on average, and gave moments to 13 of 22 that have no magnetic order. Its competing phases and elements may have used one too. Put on one zero, their energies agreed within 0.13 meV per atom in nine of ten, but about one magnetic run in fifty ended in another state."}, "notes": ["The moments are spins alone, and a site's is that within a sphere whose radius is about 0.4 of its atom's shortest bond.", "A label such as Cr1 counts that element's sites, in the structure's order.", "The values with spin–orbit coupling rest on a further run, with no atom moved and the spins started along c. All the others leave it out.", "The polarisation is averaged over about 0.1 eV.", "Moments that are too large can reverse the polarisation's sign, as they do in iron.", "In our tests, without rVV10, r²SCAN made most magnetic metals' net moments too large, a few by over half. A weak moment can be several times too large, and even a large one may not be real.", "r²SCAN's large moments on Cr made several metals' volumes over 5% too large in our tests."], "caution": "Some of these results are doubtful; see the notes after them.", "values": {"magnetic_order": "ferromagnetic", "kind_of_order_is_decided_in_this_method": true, "net_moment_μB_per_formula_unit": 15.0, "magnetisation_T": 0.45, "site_moments_μB": {"Cr1": 3.19, "Cr2": 3.19, "Cr3": 3.21, "Te1": -0.17, "Te2": -0.16, "Te3": -0.21, "Te4": -0.18}, "spin_polarisation_at_fermi_level_percent": 97, "with_spin_orbit": {"sizes_of_spin_moments_μB": {"Cr": 3.21, "Te": 0.17}, "net_spin_moment_μB_per_formula_unit": 15.18}, "without_it_on_the_same_k_points": {"sizes_of_spin_moments_μB": {"Cr": 3.2, "Te": 0.18}, "net_spin_moment_μB_per_formula_unit": 15.02}, "list_of_orders": [{"order": "parallel spins", "energy_meV_per_magnetic_atom": 0}, {"order": "spins opposed in none of the Cr2–Cr3 pairs at 3.26 Å, none of the Cr1–Cr2 pairs at 3.86 Å, none of the Cr3–Cr3 pairs at 3.90 Å, all of the Cr2–Cr2 pairs at 4.15 Å, none of the Cr1–Cr3 pairs at 5.02 Å and none of the Cr2–Cr3 pairs at 5.16 Å", "energy_meV_per_magnetic_atom": 13.2}, {"order": "spins opposed in all of the Cr2–Cr3 pairs at 3.26 Å, none of the Cr1–Cr2 pairs at 3.86 Å, none of the Cr3–Cr3 pairs at 3.90 Å, all of the Cr2–Cr2 pairs at 4.15 Å, all of the Cr1–Cr3 pairs at 5.02 Å and all of the Cr2–Cr3 pairs at 5.16 Å", "energy_meV_per_magnetic_atom": 19.0}]}, "structure": {"cell": {"a": 20.469, "b": 3.993, "c": 9.714, "beta": 104.17}, "sites": [["Cs", "2a", 0, 0, 0], ["Cr", "2d", 0, 0.5, 0.5], ["Cr", "4i", 0.1598, 0, 0.4853], ["Cr", "4i", 0.2041, 0, 0.8318], ["Te", "4i", 0.0735, 0, 0.6583], ["Te", "4i", 0.2607, 0, 0.3418], ["Te", "4i", 0.3291, 0, 0.0076], ["Te", "4i", 0.411, 0, 0.6688]], "relaxed_in": "r²SCAN+rVV10", "starting_structure": "a calculated one from the Materials Project"}, "ground_state": {"method": "r²SCAN+rVV10", "program": "dft", "energy_above_hull_meV_per_atom": 0}, "notes_on_the_results": {"notes": ["By their coarse meshes of k-points, the list's energies can be several meV off.", "This is the lowest state found from 28 collinear starts. The list's distances and energies, per Cr, are from rougher runs with fewer k-points, on the structure relaxed from parallel spins. With the two compared states relaxed and with the full k-points, the best other state lies 11.8 meV per Cr higher. The list leaves out further states, from +22 up.", "The minority spin has a gap of 0.90 eV, with the Fermi level within 0.05 eV of its lower edge."]}}